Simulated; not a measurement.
{"formula": "MgSiN2", "space_group": "Pna2_1", "property": "elastic stiffness", "method": {"name": "r²SCAN, from the stresses under strains of about 1% with the atoms relaxed, at 0 K", "program": "dft", "known_error": "In our tests of r²SCAN on semiconductors and insulators without moments, the bulk modulus was typically 6% from the measured one (167 crystals), and the shear modulus 4%, mostly too high (57)."}, "notes": ["The constants are the independent ones, in Voigt's notation, with x along a and y in the plane of a and b.", "The first three moduli are a polycrystal's, as Hill's means of Reuss's and Voigt's bounds, and they give the sound speeds and the Debye temperature. The hydrostatic bulk modulus is a single crystal's, in the limit of zero pressure. The minimum conductivity is Cahill's estimate of what vibrations alone would carry in the same solid fully disordered, at high temperature, and isn't the crystal's.", "An elastically stable crystal can still have unstable vibrations.", "The remaining notes are on the crystal's structure and ground state.", "The gap in r²SCAN is typically 20 to 30% too narrow, by our tests."], "caution": "The crystal's structure or ground state is in some doubt; see the notes after the results.", "structure": {"cell": {"a": 5.271, "b": 6.454, "c": 4.985}, "sites": [["Mg", "4a", 0.0846, 0.1228, 0], ["Si", "4a", 0.0701, 0.6255, 0.0124], ["N", "4a", 0.0484, 0.5953, 0.3594], ["N", "4a", 0.1094, 0.1557, 0.423]], "relaxed_in": "r²SCAN", "starting_structure": "a calculated one from the Materials Project"}, "values": {"bulk_modulus_GPa": 186, "shear_modulus_GPa": 114, "young_modulus_GPa": 284, "poisson_ratio": 0.25, "elastically_stable": true, "elastic_constants_GPa": {"C11": 332, "C12": 151, "C13": 76.0, "C22": 321, "C23": 117, "C33": 340, "C44": 132, "C55": 93.7, "C66": 140}, "density_g_per_cm3": 3.15, "hydrostatic_bulk_modulus_GPa": 186, "bulk_modulus_bounds_GPa": [186, 187], "shear_modulus_bounds_GPa": [111, 116], "universal_anisotropy_index": 0.23, "bulk_over_shear_modulus": 1.64, "young_moduli_along_x_y_z_GPa": [259, 231, 296], "linear_compressibilities_along_x_y_z_per_TPa": [1.87, 1.5, 2.0], "longitudinal_sound_speed_km_per_s": 10.4, "transverse_sound_speed_km_per_s": 6.01, "mean_sound_speed_km_per_s": 6.67, "debye_temperature_K": 904, "minimum_lattice_thermal_conductivity_W_per_m_K": 2.6}, "measured": ["The measured bulk modulus is 184 GPa, on a polycrystal (quoted by Råsander and Moram, arXiv:1804.06924, 2018).", "The measured isotropic shear modulus is 113 GPa, on a polycrystal (quoted by Råsander and Moram, arXiv:1804.06924, 2018).", "The measured isotropic Young's modulus is 281 GPa, on a polycrystal (quoted by Råsander and Moram, arXiv:1804.06924, 2018).", "The measured isotropic Poisson's ratio is 0.246, on a polycrystal (quoted by Råsander and Moram, arXiv:1804.06924, 2018).", "The measured longitudinal speed of sound is 10.33 km/s, on a polycrystal (quoted by Råsander and Moram, arXiv:1804.06924, 2018).", "The measured transverse speed of sound is 5.99 km/s, on a polycrystal (quoted by Råsander and Moram, arXiv:1804.06924, 2018).", "The measured Debye temperature is 900 K, on a polycrystal (quoted by Råsander and Moram, arXiv:1804.06924, 2018).", "Crystals usually soften as they warm, so a modulus that is measured at room temperature tends to lie below the true one at 0 K.", "Measured: Debye temperature 900 K (polycrystal, from elastic constants).", "Measured: Poisson's ratio 0.246 (powder).", "Measured: Young's modulus 281 GPa (ceramic).", "Measured: Young's modulus 281 GPa (powder).", "Measured: bulk modulus 184 GPa (powder).", "Measured: density 3.12 g/cm³ (X-ray density, X-ray powder diffraction).", "Measured: longitudinal speed of sound 10.33 km/s (polycrystal).", "Measured: mean speed of sound 6.65 km/s (polycrystal).", "Measured: shear modulus 113 GPa (powder).", "Measured: transverse speed of sound 5.99 km/s (polycrystal)."], "ground_state": {"method": "r²SCAN", "program": "dft", "energy_above_hull_meV_per_atom": 0, "magnetic_order": "none"}, "notes_on_the_results": {"notes": ["The remaining notes are on the crystal's structure and ground state.", "Learned potentials relaxed some other structures of this formula and put them higher, and DFT didn't calculate them, so one may still be lower."]}, "run_times": {"this_property": ["r²SCAN relaxation in a fixed cell for the elastic constants, 6 runs (16 atoms, 120 k-points): from 21 s (4 steps) to 46 s (5 steps) on 16 vCPUs, summing to 2.8 min."]}}